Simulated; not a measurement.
{"formula": "Ba2SiO4", "space_group": "Pnma", "property": "cell", "units": {"volume": "Å³ per atom", "a": "Å", "b": "Å", "c": "Å"}, "notes": ["A calculated cell leaves out zero-point and thermal expansion, unless its method names them.", "The starting structure is a calculated one from the Materials Project, with 28 atoms in the primitive cell.", "A method without structure_from relaxed the crystal itself. Its time sums all of its runs on this crystal, with any search of magnetic orders. A method with structure_from starts from that ground state, whose runs its time leaves out, and so does one with relaxed_again_from, which then relaxes the crystal by its own method. Runs on elements and free atoms, which many crystals share, are mostly left out too. Machines differ, so like runs' times can differ severalfold. K-points are counted before symmetry."], "calculated": {"learned potentials": [{"method": "MACE-MPA-0 (a learned potential that was trained on PBE), at its own relaxed structure and not DFT's", "program": "UPET 0.3.1; MACE 0.3.16; ASE 3.30", "calculation": "a look by learned potentials", "values": {"volume": 16.67}, "vCPU_hours": 0.47, "longest_run": "The learned potentials MACE-MPA-0, PET-MAD, PET-OMat and PET-OMATPES, relaxation in each (40 atoms): 51 s on 4 vCPUs (Intel Xeon)", "time_is_shared_with": ["PET-MAD", "PET-OMATPES", "PET-OMat"]}, {"method": "PET-MAD (a learned potential that was trained on r²SCAN), at its own relaxed structure and not DFT's", "program": "UPET 0.3.1; MACE 0.3.16; ASE 3.30", "calculation": "a look by learned potentials", "values": {"volume": 16.02}, "vCPU_hours": 0.47, "longest_run": "The learned potentials MACE-MPA-0, PET-MAD, PET-OMat and PET-OMATPES, relaxation in each (40 atoms): 51 s on 4 vCPUs (Intel Xeon)", "time_is_shared_with": ["PET-OMATPES", "PET-OMat", "MACE-MPA-0"]}, {"method": "PET-OMat (a learned potential that was trained on PBE), at its own relaxed structure and not DFT's", "program": "UPET 0.3.1; MACE 0.3.16; ASE 3.30", "calculation": "a look by learned potentials", "values": {"volume": 16.6}, "vCPU_hours": 0.47, "longest_run": "The learned potentials MACE-MPA-0, PET-MAD, PET-OMat and PET-OMATPES, relaxation in each (40 atoms): 51 s on 4 vCPUs (Intel Xeon)", "time_is_shared_with": ["PET-MAD", "PET-OMATPES", "MACE-MPA-0"]}, {"method": "PET-OMATPES (a learned potential that was trained on r²SCAN), at its own relaxed structure and not DFT's", "program": "UPET 0.3.1; MACE 0.3.16; ASE 3.30", "calculation": "a look by learned potentials", "values": {"volume": 15.95}, "vCPU_hours": 0.47, "longest_run": "The learned potentials MACE-MPA-0, PET-MAD, PET-OMat and PET-OMATPES, relaxation in each (40 atoms): 51 s on 4 vCPUs (Intel Xeon)", "time_is_shared_with": ["PET-MAD", "PET-OMat", "MACE-MPA-0"]}], "the local density approximation": [{"method": "LDA", "program": "our DFT code", "values": {"volume": 15.07, "a": 7.391, "b": 5.677, "c": 10.056}, "vCPU_hours": 0.27, "longest_run": "Our DFT code, LDA relaxation (28 atoms, 24 k-points, 8 steps): 1.7 min on 4 vCPUs (Intel Xeon)"}], "GGAs": [{"method": "AM05", "program": "VASP 6.6.1", "values": {"volume": 15.87, "a": 7.478, "b": 5.784, "c": 10.273}}, {"method": "BLYP", "program": "our DFT code", "values": {"volume": 17.13, "a": 7.634, "b": 5.968, "c": 10.528}, "vCPU_hours": 0.41, "longest_run": "Our DFT code, BLYP relaxation (28 atoms, 24 k-points, 10 steps): 3.8 min on 4 vCPUs (Intel Xeon)"}, {"method": "PBE", "program": "VASP 6.6.1", "values": {"volume": 16.42, "a": 7.552, "b": 5.862, "c": 10.385}}, {"method": "PBE", "program": "our DFT code", "values": {"volume": 16.41, "a": 7.551, "b": 5.861, "c": 10.384}, "vCPU_hours": 0.35, "longest_run": "Our DFT code, PBE relaxation (28 atoms, 24 k-points, 7 steps): 2.6 min on 4 vCPUs (Intel Xeon)"}, {"method": "PBEsol", "program": "our DFT code", "values": {"volume": 15.62, "a": 7.459, "b": 5.75, "c": 10.197}, "vCPU_hours": 0.27, "longest_run": "Our DFT code, PBEsol relaxation (28 atoms, 24 k-points, 7 steps): 95 s on 4 vCPUs (Intel Xeon)"}, {"method": "PBEsol", "program": "VASP 6.6.1", "values": {"volume": 15.64, "a": 7.461, "b": 5.755, "c": 10.202}}, {"method": "revPBE", "program": "our DFT code", "values": {"volume": 16.95, "a": 7.61, "b": 5.925, "c": 10.525}, "vCPU_hours": 0.41, "longest_run": "Our DFT code, revPBE relaxation (28 atoms, 24 k-points, 8 steps): 3.0 min on 4 vCPUs (Intel Xeon)"}, {"method": "RPBE", "program": "our DFT code", "values": {"volume": 17.15, "a": 7.633, "b": 5.947, "c": 10.576}, "vCPU_hours": 0.31, "longest_run": "Our DFT code, RPBE relaxation (28 atoms, 24 k-points, 8 steps): 1.9 min on 4 vCPUs (Intel Xeon)"}], "GGAs with dispersion forces": [{"method": "BEEF-vdW", "program": "VASP 6.6.1", "values": {"volume": 16.59, "a": 7.581, "b": 5.882, "c": 10.417}}, {"method": "optB86b-vdW", "program": "VASP 6.6.1", "values": {"volume": 15.84, "a": 7.505, "b": 5.781, "c": 10.224}}, {"method": "optB88-vdW", "program": "VASP 6.6.1", "values": {"volume": 16.03, "a": 7.526, "b": 5.81, "c": 10.262}}, {"method": "PBE+D3", "program": "our DFT code", "values": {"volume": 15.95, "a": 7.502, "b": 5.802, "c": 10.259}, "vCPU_hours": 0.34, "longest_run": "Our DFT code, PBE+D3 relaxation (28 atoms, 24 k-points, 7 steps): 2.6 min on 4 vCPUs (Intel Xeon)"}, {"method": "rev-vdW-DF2", "program": "VASP 6.6.1", "values": {"volume": 15.91, "a": 7.51, "b": 5.792, "c": 10.24}}, {"method": "revPBE+D3", "program": "our DFT code", "values": {"volume": 16.06, "a": 7.516, "b": 5.816, "c": 10.287}, "vCPU_hours": 0.28, "longest_run": "Our DFT code, revPBE+D3 relaxation (28 atoms, 24 k-points, 6 steps): 86 s on 4 vCPUs (Intel Xeon)"}, {"method": "rVV10", "program": "VASP 6.6.1", "values": {"volume": 16.28, "a": 7.559, "b": 5.849, "c": 10.312}}, {"method": "vdW-DF-cx", "program": "VASP 6.6.1", "values": {"volume": 15.67, "a": 7.483, "b": 5.759, "c": 10.184}}, {"method": "vdW-DF2", "program": "VASP 6.6.1", "values": {"volume": 17.13, "a": 7.658, "b": 5.966, "c": 10.5}}, {"method": "vdW-DF3-opt2", "program": "VASP 6.6.1", "values": {"volume": 15.81, "a": 7.499, "b": 5.778, "c": 10.215}}], "meta-GGAs": [{"method": "LAK", "program": "VASP 6.6.1", "values": {"volume": 16.38, "a": 7.571, "b": 5.86, "c": 10.341}}, {"method": "MS2", "program": "VASP 6.6.1", "values": {"volume": 15.88, "a": 7.502, "b": 5.783, "c": 10.249}}, {"method": "revTPSS", "program": "VASP 6.6.1", "values": {"volume": 15.92, "a": 7.519, "b": 5.788, "c": 10.242}}, {"method": "r²SCAN", "program": "our DFT code", "values": {"volume": 15.99, "a": 7.521, "b": 5.802, "c": 10.257}, "vCPU_hours": 0.56, "longest_run": "Our DFT code, r²SCAN single point (28 atoms, 24 k-points, spin-polarised): 72 s on 4 vCPUs (Intel Xeon)"}, {"method": "r²SCAN", "program": "VASP 6.6.1", "values": {"volume": 16.0, "a": 7.525, "b": 5.803, "c": 10.261}}, {"method": "r²SCAN", "program": "ABINIT 10.8.3", "values": {"volume": 16.13, "a": 7.551, "b": 5.819, "c": 10.277}}, {"method": "r²SCAN+D3", "program": "our DFT code", "values": {"volume": 15.78, "a": 7.499, "b": 5.774, "c": 10.201}, "vCPU_hours": 0.33, "longest_run": "Our DFT code, r²SCAN+D3 single point (28 atoms, 24 k-points, spin-polarised): 78 s on 4 vCPUs (Intel Xeon)"}, {"method": "r²SCAN+D4", "program": "our DFT code", "values": {"volume": 15.84, "a": 7.505, "b": 5.782, "c": 10.221}, "vCPU_hours": 0.41, "longest_run": "Our DFT code, r²SCAN+D4 single point (28 atoms, 24 k-points, spin-polarised): 1.8 min on 4 vCPUs (Intel Xeon)"}, {"method": "r²SCAN+rVV10", "program": "our DFT code", "values": {"volume": 15.73, "a": 7.498, "b": 5.766, "c": 10.186}, "vCPU_hours": 0.54, "longest_run": "Our DFT code, r²SCAN+rVV10 relaxation (28 atoms, 24 k-points, 7 steps): 74 s on 16 vCPUs (Intel Xeon)"}, {"method": "SCAN", "program": "VASP 6.6.1", "values": {"volume": 15.94, "a": 7.514, "b": 5.789, "c": 10.263}}], "hybrid functionals": [{"method": "B3LYP", "program": "our DFT code", "values": {"volume": 16.62, "a": 7.568, "b": 5.901, "c": 10.418}, "vCPU_hours": 1.8, "longest_run": "Our DFT code, B3LYP relaxation (28 atoms, 8 k-points, 8 steps): 3.9 min on 16 vCPUs (AMD EPYC)"}, {"method": "HSE06", "program": "our DFT code", "values": {"volume": 16.02, "a": 7.497, "b": 5.81, "c": 10.294}, "vCPU_hours": 1.3, "longest_run": "Our DFT code, HSE06 relaxation (28 atoms, 8 k-points, 6 steps): 2.5 min on 16 vCPUs (AMD EPYC)"}, {"method": "HSE06", "program": "VASP 6.6.1", "values": {"volume": 16.0, "a": 7.497, "b": 5.807, "c": 10.29}}, {"method": "HSE06+D3", "program": "our DFT code", "values": {"volume": 15.39, "a": 7.436, "b": 5.725, "c": 10.125}, "vCPU_hours": 2.5, "longest_run": "Our DFT code, HSE06+D3 relaxation (28 atoms, 8 k-points, 6 steps): 5.6 min on 16 vCPUs (Intel Xeon)"}, {"method": "HSEsol", "program": "our DFT code", "values": {"volume": 15.46, "a": 7.434, "b": 5.735, "c": 10.156}, "vCPU_hours": 2.8, "longest_run": "Our DFT code, HSEsol relaxation (28 atoms, 8 k-points, 7 steps): 6.8 min on 16 vCPUs (Intel Xeon)"}, {"method": "PBE0", "program": "our DFT code", "values": {"volume": 15.99, "a": 7.496, "b": 5.807, "c": 10.285}, "vCPU_hours": 1.4, "longest_run": "Our DFT code, PBE0 relaxation (28 atoms, 8 k-points, 6 steps): 2.6 min on 16 vCPUs (AMD EPYC)"}, {"method": "r²SCAN0", "program": "our DFT code", "values": {"volume": 15.78, "a": 7.487, "b": 5.777, "c": 10.213}, "vCPU_hours": 2.6, "longest_run": "Our DFT code, r²SCAN0 relaxation (28 atoms, 8 k-points, 6 steps): 4.4 min on 16 vCPUs (Intel Xeon)"}, {"method": "r²SCANh", "program": "our DFT code", "values": {"volume": 15.9, "a": 7.507, "b": 5.792, "c": 10.24}, "vCPU_hours": 1.5, "longest_run": "Our DFT code, r²SCANh relaxation (28 atoms, 8 k-points, 6 steps): 2.7 min on 16 vCPUs (AMD EPYC)"}]}, "without_a_value": [{"methods": ["r²SCAN-L in VASP"], "why": "Our set-up doesn't run it."}, {"methods": ["OFR2 in VASP"], "why": "Our set-up doesn't run it."}]}